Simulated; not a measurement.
{"property": "capture of carriers at a defect's level", "host": "α-Al₂O₃", "formula": "Al2O3", "space_group": "R-3c", "defect": "Ca on a site of Al next to a vacancy of Al", "symbol": "Ca_Al–v_Al", "level": "(0/-1)", "method": "Every value is calculated by DFT, and not measured, in our plane-wave PAW DFT code. Each is under its method's name: the screened hybrid HSE06; DD-r²SCAN, which is r²SCAN with a share of 1/ε∞ = 0.322 of unscreened exact exchange; the middle-range hybrid HISS; or plain r²SCAN, whose gap is too narrow. The cell has 190 sites, on r²SCAN's lattice, with one mean-value k-point and smooth cutoffs centred on 510 eV (HSE06 and HISS) and 540 eV (DD-r²SCAN and r²SCAN). Each charge's start came from a search of many sites, shapes and spins in r²SCAN and HSE06, on an earlier build. HSE06 relaxed those starts. To find two states that a downhill path joins, one charge's structure is then given the other charge and relaxed. Each method relaxed both states at those spins, and followed each along the line through the minima, with closed shells kept unpolarised. Lower electronic states were searched for at both minima's structures, and not at the other points. The points take a looser SCF tolerance than the default, which moved a test's energy by under 0.2 meV. Where the carrier leaves its orbital on the defect, the difference of the two curves is extended as a straight line. Levels have Kumagai and Oba's correction (Phys. Rev. B 89, 195205), and count from that method's own band edges. The ions beyond the cell are added, as a second vibration that a point charge displaces, to the relaxation energies, Huang–Rhys factors, light, barriers and cross-sections. Cross-sections follow Alkauskas, Yan and Van de Walle (Phys. Rev. B 90, 075202), on each method's anharmonic curves. All take HSE06's electron–phonon coupling with the bands within 26 meV of the edge, uncorrected for the cell's charge, and a point charge's Sommerfeld factor at HSE06's harmonic mean mass. That analysis is by our own code. There is no spin–orbit coupling, dispersion term, vibrational entropy or narrowing of the gap by vibrations.", "lab_check": {"result": "This kind missed most of the marks that were set before it was compared with measurements. Only its levels passed. The figures are HSE06's, mostly for Si, Ge and GaN, and no gate oxide or silicon nitride was checked.", "levels": "Passed in HSE06 and DD-r²SCAN, and missed in the other two. 55 of 57 were found, and missed by 0.13 eV on average (10% of the gap), and by up to 0.67. DD-r²SCAN's missed by 0.13, HISS's by 0.18 and r²SCAN's by 0.28. Differences within a host missed by 0.14 eV, which is 90% of their mean size, though those over 0.2 eV had the right sign in 93% of pairs. The only three in oxides (Ga₂O₃ and ZnO) were all about 0.4 eV too shallow (34 to 71% of their depth). HSE06's gaps of GaN and AlN are 8% too narrow, and the other hybrids' 5 to 16% too wide. Oxides' gaps may be further off.", "relaxation_energies": "Missed. 20 were too large by 0.17 eV on average (53% of the measured mean), as an offset and not a factor, and the other hybrids' were larger still. In GaN about 0.07 eV of that comes from how the measured ones are defined. Changes within a host were good to 28%, and those over 0.1 eV had the right sign in 96% of pairs. Ten phonon energies were 37% too low, largely as they leave out the ions beyond the cell.", "light": "Missed. All 16 energies were too low, by 0.45 eV on average (17%; DD-r²SCAN's missed by 12% and HISS's by 11%) and by up to 1.3 in ZnO, though changes over 0.2 eV within a host all had the right sign. Ten widths in GaN were within 11% on average, but their order was unreliable.", "cross_sections": "Missed badly. 30 of 44 got a value. The 16 that release under three times their relaxation energy were off by a median factor of 10, and by up to 10⁵. The other 14 were off by a median factor of about 6,000, and by up to 10¹⁰ or more, nearly all too low, as were all 7 at attractive centres.", "barriers": "Missed. The cross-sections' own had a value for only 11, which missed by 0.02 eV on average, or as much as their size. Of the 16 classical barriers on the curves, 8 were under 0.1 eV, and the rest were 0.12 to 2.3 eV. So a high barrier or a small cross-section here doesn't show that the real capture is slow."}, "known_error": "A random sample, of 69 levels of 25 defects, was repeated in HSE06 in a cell about twice as large, at one k-point. In gaps over 2 eV the levels moved by 0.3% of the gap on average, the relaxation energies by 1.5% of their mean and the barriers by 5% of theirs. In narrower gaps those were 1.3%, 7% and 27%, the last mostly in a few cases. Cross-sections typically moved under twofold, but at worst by over 10⁵ (in Ge). By the later, fuller set of those repeats, about one in nine distances between the minima, and one in seven Huang–Rhys factors, moved by 10% or more. Searching 26 crossings in all coordinates changed their barriers by about 20% of their mean, and lowered 5 by over 0.1 eV. In a small cell, VASP's HSE06 repeated 172 sums of the two relaxation energies to 0.3% of their mean in the wider gaps, and to 0.5% in the narrower. In one more it ended in another electronic state, and was 55% higher. A barrier that rests on an extended curve is rough. Searching 61 defects again, with three times the random moves, found a lower state at 7 of their 183 stable charges (4%).", "definitions": "Q is the mass-weighted distance along the straight line from the higher charge's minimum (x = 0) to the lower's (x = 1). A charge's relaxation energy is its energy at the other's structure above its own minimum. Its phonon energy is from the cell's curvature along Q about that minimum, and its Huang–Rhys factor counts the phonons in its relaxation. A barrier on the curves is the least classical energy at which the two states meet, with the carrier at its band's edge. Tunnelling or a crossing off the line can make a real activation energy far lower, and a repulsive centre's field adds to it. Marcus's is (released − λ)²/4λ, for the mean relaxation energy λ, where the two are within twofold. A capture is inverted if it releases more than the final charge's relaxation energy. Light's energies are vertical ones, between the level and that band's edge. They're given where they lie in the gap and both charges keep the carrier on the defect, and don't show that it glows. A width is at half height, for a Gaussian. It takes one vibration along the line for all those in the cell, and so is narrower than they would give wherever soft and stiff ones both take part. A cross-section is for direct capture by many phonons alone, into one final structure, and is the coefficient over √(3kT/m), with the density-of-states mass. It leaves out capture through excited or hydrogen-like states, other vibrations, Auger capture and light, so a real one can be far larger. The carrier is taken to be in its band, though many oxides trap holes by themselves. A host's atom between the sites, with an empty site beside it, has sometimes just swung aside by about 1 Å, with its bonds whole. A small v is a vacancy.", "notes_with_values_in_HSE06_unless_they_name_another_method": ["Some of these results are doubtful; see the notes after them."], "band_gap_eV": {"HSE06": 8.11, "DD-r²SCAN": 10.15, "HISS": 9.45, "r²SCAN": 7.15}, "level_above_valence_band_eV": {"HSE06": 1.66, "DD-r²SCAN": 2.7, "HISS": 2.18, "r²SCAN": 0.99}, "distance_between_the_minima_u½Å": {"HSE06": 1.8, "DD-r²SCAN": 1.63, "HISS": 1.73, "r²SCAN": 1.41}, "longest_move_of_an_atom_Å": {"HSE06": 0.27, "DD-r²SCAN": 0.16, "HISS": 0.16, "r²SCAN": 0.14}, "part_of_each_relaxation_energy_from_ions_beyond_the_cell_eV": 0.39, "states": [{"charge": 0, "net_spin_μB": 2, "structure_in_HSE06": "One O lies 0.93 Å from a 6-fold site of Al, with 1 O at 1.40 Å and 1 Ca at 2.28 Å. One Ca lies 0.40 Å from a 6-fold site of Al, with 7 O at 2.10 to 2.85 Å. A 4-fold site of O is empty, 1.36 Å from the O and 1.50 Å from the Ca. Those two atoms are 2.28 Å apart.", "relaxation_energy_eV": {"HSE06": 1.07, "DD-r²SCAN": 1.37, "HISS": 1.34, "r²SCAN": 0.75}, "phonon_energy_meV": {"HSE06": 44, "DD-r²SCAN": 56, "HISS": 52, "r²SCAN": 46}, "Huang_Rhys_factor": {"HSE06": 19.0, "DD-r²SCAN": 21.0, "HISS": 22.0, "r²SCAN": 11.0}}, {"charge": -1, "net_spin_μB": 1, "structure_in_HSE06": "One O lies 0.83 Å from a 6-fold site of Al, with 1 O at 1.40 Å and 1 Ca at 2.27 Å. One Ca lies 0.41 Å from a 6-fold site of Al, with 7 O at 2.11 to 2.89 Å. A 4-fold site of O is empty, 1.48 Å from the O and 1.50 Å from the Ca. Those two atoms are 2.27 Å apart.", "relaxation_energy_eV": {"HSE06": 1.24, "DD-r²SCAN": 1.42, "HISS": 1.42, "r²SCAN": 0.92}, "phonon_energy_meV": {"HSE06": 51, "DD-r²SCAN": 59, "HISS": 56, "r²SCAN": 50}, "Huang_Rhys_factor": {"HSE06": 20.0, "DD-r²SCAN": 21.0, "HISS": 22.0, "r²SCAN": 14.0}}], "electron_capture": {"reaction": "Ca_Al–v_Al(0) + e⁻ → Ca_Al–v_Al(-1)", "centre": "neutral", "energy_released_eV": {"HSE06": 6.46, "DD-r²SCAN": 7.45, "HISS": 7.26, "r²SCAN": 6.16}, "barrier_rests_on_an_extended_curve_in": "HSE06, DD-r²SCAN and r²SCAN", "barrier_on_the_curves_eV": {"HSE06": "over 2.5", "DD-r²SCAN": "over 2.5", "HISS": "over 2.5", "r²SCAN": "over 2.5"}, "Marcus's_barrier_eV": {"HSE06": "over 2.5", "DD-r²SCAN": "over 2.5", "HISS": "over 2.5", "r²SCAN": "over 2.5"}, "emitted_light_eV": {"HSE06": 5.22, "DD-r²SCAN": 6.02, "HISS": 5.84, "r²SCAN": 5.25}, "its_width_at_0_K_eV": {"HSE06": 0.66, "DD-r²SCAN": 0.71, "HISS": 0.7, "r²SCAN": 0.6}, "absorbed_light_that_frees_the_carrier_eV": {"HSE06": 7.53, "DD-r²SCAN": 8.81, "HISS": 8.61, "r²SCAN": 6.91}, "doubts_on_the_cross_section": "In HSE06 the capture releases over three times its relaxation energy, where one vibration gives far too little, and other routes usually take over.", "direct_multiphonon_cross_section_at_300_K_cm²": {"HSE06": "under 1e-24", "DD-r²SCAN": "under 1e-24", "HISS": "under 1e-24"}, "in_HSE06": {"coupling_eV_per_u½Å": 0.0069, "coupling_taken_at": "Ca_Al–v_Al(-1)", "Sommerfeld_factor_at_300_K": 1.0}}, "hole_capture": {"reaction": "Ca_Al–v_Al(-1) + h⁺ → Ca_Al–v_Al(0)", "centre": "attractive", "energy_released_eV": {"HSE06": 1.66, "DD-r²SCAN": 2.7, "HISS": 2.18, "r²SCAN": 0.99}, "barrier_rests_on_an_extended_curve_in": "HSE06, DD-r²SCAN, HISS and r²SCAN", "barrier_on_the_curves_eV": {"r²SCAN": 0.03}, "Marcus's_barrier_eV": {"HSE06": 0.05, "DD-r²SCAN": 0.31, "HISS": 0.12, "r²SCAN": 0.01}, "emitted_light_eV": {"HSE06": 0.59, "DD-r²SCAN": 1.34, "HISS": 0.84, "r²SCAN": 0.24}, "its_width_at_0_K_eV": {"DD-r²SCAN": 0.7}, "absorbed_light_that_frees_the_carrier_eV": {"HSE06": 2.9, "DD-r²SCAN": 4.13, "HISS": 3.6, "r²SCAN": 1.91}, "direct_multiphonon_cross_section_at_300_K_cm²": {"HSE06": 1.6e-14, "DD-r²SCAN": 1.1e-16, "HISS": 5.4e-15}, "its_range_among_the_hybrids_in_decades": 2.2, "in_HSE06": {"coupling_eV_per_u½Å": 0.029, "coupling_taken_at": "Ca_Al–v_Al(0)", "Sommerfeld_factor_at_300_K": 15.0, "coefficient_at_300_K_cm³_per_s": 1.3e-07, "cross_section_cm²": {"150 K": 2.8e-14, "450 K": 1.4e-14}, "its_activation_energy_near_300_K_eV": -0.01}}, "agreement_between_methods": {"the_level_lies": {"in the gap's lower half": "HSE06, DD-r²SCAN, HISS and r²SCAN"}, "the_lower_barrier_on_the_curves_is": {"the hole's": "HSE06, DD-r²SCAN, HISS and r²SCAN"}, "the_electron's_capture_is": {"inverted": "HSE06, DD-r²SCAN, HISS and r²SCAN"}, "the_hole's_capture_is": {"inverted": "HSE06, DD-r²SCAN, HISS and r²SCAN"}, "range_of_λ_among_the_hybrids_as_percent_of_its_mean": 18}, "atoms_in_HSE06": {"orbital_that_takes_the_carrier": "By Löwdin's projections at x = 0.5 and one k-point, which can make like atoms differ, it has 32% on O10 (mostly p), 23% on O1 (mostly p), 21% on O4 (mostly p) and 6% on O13 (mostly p), and 2% on the half of the atoms that is furthest from the defect.", "bonds_and_near_distances_that_change_most_Å_from_0_to_-1": ["O1–O10 2.47 → 2.14", "O1–Al1 2.337 → 2.613", "O1–O4 2.10 → 2.33", "Al4–O14 1.899 → 1.996", "Al5–O11 2.047 → 2.140", "O8–Al1 1.977 → 2.054", "O11–Ca1 3.073 → 2.999", "O10–Al3 1.952 → 1.880"], "columns": "atom | place at x = 0, in Å from the defect's middle | move to x = 1, in Å | moments at x = 0 and 1, in μB | Bader charges likewise", "nearest_atoms": ["O1 | -0.73 0.15 0.87 | -0.18 -0.18 -0.08 | 0.49 0.53 | -0.38 -0.30", "Ca1 | 0.68 -0.71 -0.70 | -0.02 -0.01 0.01 | 0.02 0.00 | 1.55 1.55", "O2 | -0.76 -0.79 1.90 | -0.07 -0.06 0.03 | 0.06 0.04 | -0.90 -0.93", "Al1 | 0.79 1.88 1.28 | -0.05 0.05 0.04 | 0.00 0.01 | 2.58 2.57", "O3 | 2.66 -1.07 -0.12 | 0.00 0.00 -0.01 | 0.00 0.00 | -1.68 -1.68", "O4 | -0.77 1.78 2.20 | -0.01 0.04 0.01 | 0.39 0.05 | -1.36 -1.67", "O5 | -0.29 -2.50 -0.14 | 0.02 -0.04 -0.01 | 0.00 0.00 | -1.67 -1.67", "Al2 | 0.84 1.98 -1.68 | 0.01 0.00 0.01 | 0.00 0.00 | 2.56 2.56", "O6 | 1.49 0.47 -2.43 | 0.00 0.00 0.01 | 0.00 0.00 | -1.69 -1.69", "O7 | -0.78 -0.94 -2.40 | 0.01 -0.01 -0.02 | 0.01 0.00 | -1.69 -1.69", "O8 | 2.10 1.70 -0.19 | 0.01 0.03 -0.01 | 0.00 0.00 | -1.72 -1.72", "O9 | 0.05 2.96 -0.15 | 0.01 0.02 0.00 | 0.00 0.00 | -1.72 -1.73", "O10 | -2.44 -1.28 -0.20 | 0.09 0.02 -0.01 | 0.72 0.29 | -1.06 -1.45", "O11 | 1.69 0.42 1.97 | -0.06 0.00 -0.06 | 0.00 0.01 | -1.72 -1.72", "O12 | -2.61 1.90 -0.21 | 0.00 0.02 0.00 | 0.01 0.00 | -1.69 -1.70", "Al3 | -1.58 -2.35 -1.59 | -0.02 0.01 0.04 | 0.01 0.01 | 2.58 2.58", "Al4 | -4.05 -0.91 -1.06 | 0.10 -0.01 0.06 | 0.01 0.01 | 2.59 2.59", "O13 | -2.43 -3.60 -0.18 | 0.01 -0.09 0.01 | 0.12 0.01 | -1.64 -1.72", "Al5 | 3.21 0.45 3.35 | 0.01 0.00 0.00 | 0.00 0.00 | 2.59 2.58", "O14 | -5.46 -0.94 -2.34 | 0.02 0.01 0.01 | 0.00 0.00 | -1.73 -1.73"]}, "curves_in_HSE06": {"columns": "x | Q in u½Å | the cell's energy in eV above its own minimum, of Ca_Al–v_Al(0) | of Ca_Al–v_Al(-1). Brackets mark a point that the curve leaves out, as one charge's electrons are changing their state there or before it, and a dash one that wasn't obtained.", "points": ["-1.69 | -3.04 | 2.627 | (6.031)", "-1.27 | -2.29 | 1.421 | 4.232", "-0.86 | -1.55 | 0.619 | 2.809", "-0.44 | -0.79 | 0.152 | 1.685", "0.00 | 0.00 | 0.000 | 0.842", "0.25 | 0.45 | 0.046 | 0.489", "0.50 | 0.90 | 0.181 | 0.226", "0.75 | 1.35 | 0.396 | 0.059", "1.00 | 1.80 | 0.678 | 0.000", "1.39 | 2.50 | (1.169) | 0.161", "1.74 | 3.14 | (1.728) | 0.624", "2.09 | 3.76 | – | 1.425", "2.43 | 4.37 | – | 2.626"]}, "host_crystal": {"primitive_cell_Å": ["-4.7596 0.0000 0.0000", "2.3798 -4.1219 0.0000", "-2.3798 1.3740 4.3321"], "supercell_matrix": [[-2, -3, -1], [0, 2, -1], [3, 0, -1]], "nearest_image_Å": 12.7, "means_over_directions_in_r²SCAN": {"optical_permittivity": 3.1, "static_permittivity": 10.1, "mean_longitudinal_optical_phonon_meV": 108}, "masses_of_one_band_and_valley_in_HSE06": {"electron": {"density_of_states": 0.38, "harmonic_mean": 0.38}, "hole": {"density_of_states": 2.1, "harmonic_mean": 0.9}}}, "notes_on_the_results": {"notes_with_values_in_HSE06_unless_they_name_another_method": ["The search for starts, in HSE06 or r²SCAN, met a state well under its own lowest Ca_Al–v_Al(0), at this charge or another, in which the host had rearranged further or another defect had formed. That state wasn't taken as a start.", "The search for starts, in HSE06 or r²SCAN, met a state well under its own lowest Ca_Al–v_Al(-1), at this charge or another, in which the host had rearranged further or another defect had formed. That state wasn't taken as a start.", "In Ca_Al–v_Al(-1) an atom has taken another's site.", "When the lowest Ca_Al–v_Al(-1) was given a hole, it relaxed to a state 0.41 eV above the lowest Ca_Al–v_Al(0).", "In HISS a second electron changes its orbital between the two states, so a real capture probably passes through an excited state.", "In r²SCAN an atom ended over 0.25 Å from its start, so the values are for another structure than HSE06's."]}, "run_times": ["HSE06 relaxation and search for lower electronic states in our DFT code, 4 runs (189 atoms): 28 to 40 s each on one H100.", "HSE06 in our DFT code: both charges' relaxations, the points of both curves, and the searches for lower electronic states (189 atoms): 199 s on one H100.", "HSE06 relaxation of the perfect supercell, and band edges in the primitive cell, in our DFT code (190 atoms): 22 s on one H200.", "HSE06 electron–phonon couplings with the band edges in our DFT code (189 atoms): 143 s on one H100.", "DD-r²SCAN in our DFT code: both charges' relaxations, the points of both curves, and the searches for lower electronic states (189 atoms): 388 s on one H100.", "DD-r²SCAN relaxation of the perfect supercell, and band edges in the primitive cell, in our DFT code (190 atoms): 14 s on one H200.", "HISS in our DFT code: both charges' relaxations, the points of both curves, and the searches for lower electronic states (189 atoms): 316 s on one H100.", "HISS relaxation of the perfect supercell, and band edges in the primitive cell, in our DFT code (190 atoms): 28 s on one H200.", "r²SCAN in our DFT code: both charges' relaxations, the points of both curves, and the searches for lower electronic states (189 atoms): 873 s on 32 vCPUs (Intel Xeon 6975P-C).", "r²SCAN relaxation of the perfect supercell, and band edges in the primitive cell, in our DFT code (190 atoms): 12 s on 32 vCPUs (AMD EPYC)."]}